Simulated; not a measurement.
{"formula": "UFe4P12", "space_group": "Im-3", "property": "magnetic ground state among collinear orders", "method": {"name": "r²SCAN", "program": "dft", "known_error": "On compounds of Ce, Yb and the actinides in our tests, it told rightly whether a magnet has a net moment or is an antiferromagnet in 29 of 41, and gave moments to 30 of 43 that have no magnetic order."}, "notes": ["The moments are spins alone, and a site's is that within a sphere whose radius is about 0.4 of its atom's shortest bond.", "The values with spin–orbit coupling rest on a further run, with no atom moved and the spins started along c. All the others leave it out.", "A partly filled 5f shell has several states in r²SCAN, and a calculation can end in one that is up to 0.1 eV per atom above the lowest, with another gap and another ranking of the magnetic orders.", "The moments on uranium are the spins alone, without the orbital moment, which opposes the spin and is usually as large or larger. The real moments on uranium, and their order, may be quite different, or they may vanish."], "caution": "Some of these results are doubtful; see the notes after them.", "values": {"magnetic_order": "ferromagnetic", "kind_of_order_is_decided_in_this_method": false, "net_moment_μB_per_formula_unit": 2.0, "magnetisation_T": 0.1, "site_moments_μB": {"U": 1.91}, "with_spin_orbit": {"sizes_of_spin_moments_μB": {"U": 1.78}, "net_spin_moment_μB_per_formula_unit": 1.91}, "without_it_on_the_same_k_points": {"sizes_of_spin_moments_μB": {"U": 1.91}, "net_spin_moment_μB_per_formula_unit": 2.0}, "list_of_orders_from_another_structure_or_filling": [{"order": "spins opposed in half of the U–U pairs at 6.71 Å", "energy_meV_per_magnetic_atom": -120}, {"order": "parallel spins", "energy_meV_per_magnetic_atom": 0}, {"order": "spins opposed in all of the U–U pairs at 6.71 Å", "energy_meV_per_magnetic_atom": 24}, {"order": "no moments", "energy_meV_per_magnetic_atom": 913}]}, "measured": ["The measured magnetic order of its U atoms is ferromagnetic, at 2.8 K, by neutron diffraction, on a single crystal (Nakotte et al., Physica B: Physics of Condensed Matter, 1999).", "The measured net moment is 1.3 μB per formula unit, by high-field magnetisation (Matsuda et al., Journal of the Physical Society of Japan, 2004). In U the orbital moment opposes the spin and is often the larger, so the measured moment can't be compared with a calculated spin, and any nearness of the two is chance.", "A real order can be non-collinear, or repeat over a longer distance than any of the few arrangements that are calculated.", "A measured moment includes the orbital part, which a calculation without spin–orbit coupling leaves out.", "Measured: net moment 0.0765 μB/atom (by high-field magnetisation).", "Measured: saturation moment per atom 0.112 μB (filled skutterudite, single crystal, 1.9 K, magnetisation reached at 3 T).", "Measured: saturation moment per atom 0.0765 μB (filled skutterudite, single crystal, 1.3 K, in fields above 10 T, pulsed-field magnetization)."], "structure": {"cell": {"a": 7.746}, "sites": [["U", "2a", 0, 0, 0], ["Fe", "8c", 0.25, 0.25, 0.25], ["P", "24g", 0, 0.1511, 0.35]], "relaxed_in": "r²SCAN", "starting_structure": "a calculated one from the Materials Project"}, "ground_state": {"method": "r²SCAN", "program": "dft", "energy_above_hull_meV_per_atom": 0}, "notes_on_the_results": {"notes": ["Opposed spins lay about as low or lower in the rougher runs, and that order may not have been relaxed in the structure by which parallel spins then gained, so the kind of order isn't decided.", "By their coarse meshes of k-points, the list's energies can be several meV off.", "This is the lowest state found from nine collinear starts. The list's distances and energies, per U, are from rougher runs with fewer k-points, on the structure to which parallel spins first relaxed. With the two compared states relaxed and with the full k-points, the best other state lies 7.4 meV per U higher. In the list, the states at 0, +24 and +913 are metals.", "Parallel spins gain 131 meV per U by a distortion that changes the crystal's symmetry, to which an opposed order led, and the comparison allows for that. Much of that gain may come from another filling of the f orbitals, and not from the atoms' moves.", "The list is from before parallel spins gained 131 meV per U, so its differences hold much of that gain, and aren't couplings of the spins.", "In r²SCAN, a gap as narrow as this crystal's is often half the real one, or less."]}}